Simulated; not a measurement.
{"material": "amorphous Si₅₁Mg₃₁B₁₈ oxide", "family": "silicate glasses and oxynitrides", "design": {"base": "Si", "second": "B", "second_percent": 18, "third": "Mg", "third_percent": 31, "fourth": null, "fourth_percent": 0, "nitrogen": 0}, "nominal_atomic_percent": {"B": 6.92, "Mg": 11.92, "O": 61.54, "Si": 19.62}, "method": "One cell of this glass, which learned potentials quenched from the melt and DFT then relaxed. One cell's values scatter about the glass's. Springs kept the hot anions from pairing. So fast a quench leaves more disorder than a real glass has, and the composition may really crystallise or unmix. VASP then calculated the cells in r²SCAN+rVV10 at one k-point, without spin. A cell counts as relaxed if no force is over 0.15 eV/Å. A learned potential proposes how the ions follow a strain or a field, and directions in which it slides are pinned. That can leave one cell's modulus a fifth too high. The moduli are Voigt's averages, an upper bound. Neighbours are counted within 1.32 times the cation's usual distance to its three nearest anions, and their means are over the cations. The mean bond length averages each kind of bond's median. The formation energy is from the elements' crystals and molecules, whose runs had their own cutoff and k-meshes, with no correction. The electrons' responses are plain r²SCAN's. The spectrum is of independent electrons on a finer mesh, with the empty bands raised by HSE06's shift. Tauc's line is fitted where α is 30,000 to 200,000 per cm, and no gap is given where it ends well below the cells' lowest transitions. The index is at 633 nm, from ε∞ in a finite field, with that spectrum's dispersion.", "check_against_measurements": {"summary": "Against measurements on dense films and bulk glasses of oxides and oxynitrides, this method's mean error, and its root-mean-square error in a change, were: density 1% low and 5% (45 cases); Young's modulus 18% low and 21% (29 cases); index 1% high and 3% (34 cases); dielectric constant κ 3% low and 37% (76 cases); Tauc gap 13% low and 23% (31 cases, and 1 with no value). Over amorphous materials of all sorts, they were 1% high and 2% for 50 bond lengths, and 1% high and 13% for 53 coordination numbers. No formation energy or thermal conductivity was compared.", "properties": {"density": {"bar": "met", "least_change_taken_as_resolved": "12%"}, "Young's modulus": {"bar": "missed, with an error in a change of 21% (23% among films), against a bar of 11% and 64% for predicting no change", "least_change_taken_as_resolved": "26%"}, "refractive index": {"bar": "missed, with an error in a change of 4.1% among films, against a bar of 3.5% and 19% for predicting no change", "least_change_taken_as_resolved": "7%"}, "dielectric constant κ": {"bar": "missed, with an error in a change of 37% (45% among films), against a bar of 15% and 90% for predicting no change", "least_change_taken_as_resolved": "45%"}, "Tauc gap": {"bar": "missed, with an error in a change of 23%, against a bar of 9% and 39% for predicting no change", "least_change_taken_as_resolved": "26%"}, "mean bond length": {"bar": "missed, with an error in a change of 2.7% among films, against a bar of 2% and 22% for predicting no change", "least_change_taken_as_resolved": "4%"}, "mean coordination number": {"bar": "missed, with an error in a change of 13% (15% among films), against a bar of 10% and 69% for predicting no change", "least_change_taken_as_resolved": "17%"}}}, "atoms_in_the_cell": {"B": 6, "Mg": 12, "O": 61, "Si": 20}, "density_g_per_cm3": 2.488, "youngs_modulus_gpa": 65.973, "mean_coordination": 4.0, "mean_bond_length_angstrom": 1.73, "formation_energy_ev_per_atom": -2.901, "static_dielectric_constant": 5.351, "refractive_index": 1.539, "tauc_gap_ev": 6.244, "bulk_modulus_gpa": 49.424, "shear_modulus_gpa": 25.821, "electronic_dielectric_constant": 2.34, "hse06_gap_between_levels_at_gamma_ev": 5.749, "failures": [], "structure_from_the_learned_potential": {"cubic_cell_side_angstrom": 10.848, "positions_angstrom": {"B": [[0.796, 1.776, 0.015], [2.016, 6.093, 1.031], [4.904, 10.405, 9.594], [3.535, 9.716, 0.646], [10.835, 10.291, 10.272], [8.313, 2.691, 7.498]], "Mg": [[8.588, 3.003, 2.855], [7.261, 0.525, 8.904], [6.065, 8.734, 3.261], [6.341, 2.267, 5.666], [10.46, 4.236, 10.731], [10.119, 9.243, 7.787], [10.387, 7.117, 10.564], [9.08, 8.909, 1.544], [4.083, 0.72, 4.782], [0.798, 2.187, 8.038], [2.28, 10.145, 8.335], [1.72, 8.913, 5.654]], "O": [[6.802, 5.017, 5.568], [5.018, 9.729, 4.486], [0.453, 2.662, 9.9], [8.971, 3.45, 0.893], [8.006, 8.673, 5.447], [8.251, 6.474, 7.384], [10.204, 7.634, 8.681], [10.194, 0.683, 4.947], [9.45, 6.95, 1.581], [4.085, 2.828, 1.885], [8.274, 9.982, 7.844], [5.91, 9.452, 6.873], [9.474, 9.446, 3.446], [1.948, 8.347, 7.562], [5.611, 4.417, 3.347], [4.043, 7.684, 6.212], [7.119, 2.097, 7.628], [5.042, 0.5, 8.66], [0.391, 10.345, 8.937], [6.075, 9.856, 10.053], [3.657, 10.009, 10.1], [6.734, 3.684, 10.2], [10.593, 4.854, 2.925], [2.156, 9.176, 3.833], [7.621, 0.372, 5.669], [2.558, 1.234, 8.202], [3.3, 10.179, 6.291], [6.048, 5.021, 8.038], [0.23, 0.561, 0.168], [4.558, 1.798, 6.396], [2.185, 5.733, 2.354], [7.827, 1.322, 10.488], [6.302, 6.969, 3.742], [0.54, 0.102, 2.689], [8.108, 5.097, 3.204], [9.63, 5.413, 9.517], [8.464, 4.022, 7.427], [6.762, 2.662, 1.777], [5.627, 7.357, 10.826], [10.6, 8.893, 5.852], [0.927, 5.782, 0.311], [7.145, 8.954, 1.56], [9.638, 6.971, 4.213], [1.457, 5.387, 4.889], [10.746, 5.684, 6.984], [2.532, 5.735, 7.223], [5.453, 1.873, 3.938], [4.499, 2.986, 8.781], [8.248, 2.659, 4.86], [2.36, 9.909, 1.226], [1.752, 2.155, 0.954], [2.884, 0.859, 3.108], [3.047, 6.882, 0.491], [1.289, 3.425, 6.726], [8.939, 1.089, 2.636], [10.259, 9.208, 0.041], [9.436, 1.871, 7.137], [3.959, 7.284, 8.856], [4.535, 5.061, 10.2], [1.85, 3.292, 3.313], [4.667, 9.367, 1.332]], "Si": [[4.574, 9.211, 5.949], [5.474, 2.921, 2.732], [4.066, 1.708, 7.912], [8.924, 1.422, 5.608], [9.483, 8.453, 4.795], [7.632, 2.727, 0.326], [5.502, 4.136, 9.289], [4.26, 6.623, 10.304], [7.348, 5.178, 7.091], [1.992, 10.308, 2.778], [9.438, 6.028, 2.896], [9.968, 0.21, 3.386], [1.326, 4.835, 3.394], [6.663, 5.473, 3.982], [1.266, 4.973, 6.483], [5.993, 8.824, 0.488], [7.446, 9.789, 6.487], [2.613, 2.306, 2.286], [9.726, 6.213, 8.131], [3.088, 7.208, 7.491]]}}, "structure_relaxed_by_dft": {"cubic_cell_side_angstrom": 10.812, "positions_angstrom": {"B": [[0.772, 1.778, 0.003], [2.007, 6.09, 1.018], [4.873, 10.371, 9.572], [3.452, 9.702, 0.609], [10.771, 10.278, 10.227], [8.283, 2.688, 7.503]], "Mg": [[8.576, 2.999, 2.854], [7.211, 0.512, 8.884], [6.425, 8.755, 3.535], [6.305, 2.325, 5.646], [10.434, 4.24, 10.676], [10.072, 9.244, 7.772], [10.336, 7.098, 10.505], [9.035, 8.886, 1.512], [4.102, 0.686, 4.745], [0.766, 2.14, 7.996], [2.278, 10.101, 8.295], [1.701, 8.831, 5.631]], "O": [[6.748, 4.926, 5.552], [5.039, 9.67, 4.47], [0.443, 2.665, 9.846], [8.973, 3.442, 0.893], [7.912, 8.702, 5.311], [8.223, 6.472, 7.3], [10.173, 7.617, 8.623], [10.154, 0.668, 4.949], [9.397, 6.927, 1.574], [4.093, 2.785, 1.832], [8.233, 9.938, 7.797], [5.87, 9.391, 6.863], [9.472, 9.411, 3.41], [1.955, 8.289, 7.549], [5.578, 4.4, 3.303], [4.026, 7.613, 6.179], [7.087, 2.092, 7.611], [5.04, 0.507, 8.639], [0.393, 10.344, 8.895], [6.034, 9.838, 10.08], [3.603, 9.98, 10.024], [6.73, 3.644, 10.157], [10.582, 4.838, 2.926], [2.082, 9.118, 3.804], [7.568, 0.391, 5.645], [2.547, 1.224, 8.164], [3.271, 10.115, 6.247], [6.029, 5.031, 8.035], [0.164, 0.579, 0.171], [4.549, 1.779, 6.366], [2.21, 5.704, 2.331], [7.848, 1.299, 10.444], [6.324, 6.932, 3.769], [0.546, 0.169, 2.689], [8.09, 5.043, 3.199], [9.586, 5.401, 9.455], [8.431, 4.02, 7.42], [6.768, 2.644, 1.766], [5.601, 7.373, 0.076], [10.528, 8.858, 5.852], [0.901, 5.776, 0.318], [7.104, 8.999, 1.658], [9.582, 6.939, 4.203], [1.507, 5.367, 4.872], [10.716, 5.675, 6.916], [2.53, 5.672, 7.243], [5.449, 1.869, 3.923], [4.472, 2.997, 8.751], [8.234, 2.672, 4.851], [2.258, 9.849, 1.176], [1.756, 2.128, 0.923], [2.907, 0.814, 3.058], [3.01, 6.898, 0.459], [1.246, 3.386, 6.681], [8.881, 1.086, 2.643], [10.192, 9.178, 0.007], [9.41, 1.863, 7.135], [4.009, 7.249, 8.828], [4.553, 5.057, 10.225], [1.869, 3.258, 3.286], [4.569, 9.43, 1.333]], "Si": [[4.545, 9.142, 5.914], [5.466, 2.896, 2.699], [4.056, 1.706, 7.885], [8.89, 1.426, 5.603], [9.446, 8.428, 4.762], [7.641, 2.703, 0.324], [5.486, 4.129, 9.28], [4.27, 6.623, 10.302], [7.311, 5.165, 7.064], [1.967, 10.258, 2.745], [9.407, 5.991, 2.882], [9.938, 0.224, 3.377], [1.359, 4.806, 3.378], [6.639, 5.423, 3.969], [1.276, 4.937, 6.456], [5.924, 8.851, 0.606], [7.385, 9.772, 6.452], [2.623, 2.269, 2.251], [9.694, 6.198, 8.064], [3.101, 7.15, 7.486]]}}, "run_times": ["melt and quench on the learned potential PET-MAD-S 1.6 (with VASP's single points, to correct its pressure), 6 runs (99 to 104 atoms): 7,210 to 10,115 s each on 4 vCPUs (AMD EPYC).", "r²SCAN+rVV10 relaxation in VASP, 6 runs (99 to 104 atoms): 246 to 863 s each on 16 vCPUs (AMD EPYC, Intel Xeon).", "r²SCAN response to a field in VASP, 4 runs (99 to 104 atoms): 497 to 1,345 s each on 16 vCPUs (AMD EPYC, Intel Xeon).", "r²SCAN+rVV10 force constants in VASP, 4 runs (99 to 104 atoms): 544 to 675 s each on 16 vCPUs (AMD EPYC, Intel Xeon).", "r²SCAN+rVV10 elastic constants in VASP, 6 runs (99 to 104 atoms): 533 to 1,112 s each on 16 vCPUs (AMD EPYC, Intel Xeon).", "HSE06 levels in VASP, 4 runs (99 to 104 atoms): 124 to 160 s each on 16 vCPUs (AMD EPYC).", "r²SCAN optical spectrum in VASP, 4 runs (99 to 104 atoms): 372 to 540 s each on 16 vCPUs (AMD EPYC, Intel Xeon).", "r²SCAN response to a field in VASP (again, by damped steps, as the Born charges had missed their sum rule) (104 atoms): 2,241 s on 16 vCPUs (AMD EPYC)."]}